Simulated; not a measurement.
{"formula": "Mg2V3O8", "space_group": "C2/m", "property": "electronic permittivity and Born charges", "method": {"name": "HSE06 perturbation theory, with the ions held, on the structure from r²SCAN+U (U = 1 eV on V), in its magnetic order and averaged over that order's domains", "program": "dft", "known_error": "In our tests of HSE06 on 15 magnetic insulators, beside four in which it gave no value or didn't finish, the electronic permittivity was typically 6% from the measured one, and no crystal's mean error was much over 10%, except in two compounds of Eu, whose values were 20 and 51% too high."}, "notes": ["The indices and the reflectance, at normal incidence, hold well below the gap and above the vibrations, and the polarisability is by Clausius and Mossotti's relation. A single permittivity is a mean over directions, and the single index and the reflectance follow from the mean electronic permittivity. The principal indices are listed lowest first, and the birefringence is their spread.", "Tensors have x along a and y in the plane of a and b, and a Born tensor is that of the atom at its site's listed position, with a row for each direction of the field. An element's sites are numbered in the structure's order.", "The structure's stability wasn't tested in HSE06.", "The remaining notes are on the crystal's structure and ground state.", "r²SCAN+U can choose the wrong magnetic order, or give one to a crystal that really has none.", "A U can give moments to a compound with one d electron that really has none, as it does the metal SrVO₃, and VO₂, whose ions really pair."], "caution": "Some of these results are doubtful; see the notes after them.", "values": {"electronic_permittivity": 4.56, "refractive_index": 2.14, "principal_refractive_indices": [1.865, 2.212, 2.307], "birefringence": 0.441, "reflectance_below_the_gap": 0.131, "electronic_polarisability_Å3_per_formula_unit": 17.7, "electronic_permittivity_tensor": [[3.53, 0, -0.3], [0, 4.89, 0], [-0.3, 0, 5.27]], "born_charges_e": [{"site": "Mg", "mean": 2.46, "tensor": [[2.91, 0, 0.28], [0, 2.01, 0], [0.67, 0, 2.46]]}, {"site": "V1", "mean": 4.93, "tensor": [[3.28, 0, -1.47], [0, 4.31, 0], [-2.16, 0, 7.22]]}, {"site": "V2", "mean": 4.33, "tensor": [[2.16, 0, -0.24], [0, 5.3, 0], [0, 0, 5.54]]}, {"site": "O1", "mean": -2.44, "tensor": [[-1.4, 0, 0.23], [0, -2.32, 0], [0.27, 0, -3.61]]}, {"site": "O2", "mean": -2.09, "tensor": [[-1.85, 0, 0.4], [0, -2.99, 0], [0.45, 0, -1.42]]}, {"site": "O3", "mean": -2.37, "tensor": [[-1.73, -0.46, 0.03], [-0.36, -2.08, 0.82], [-0.15, 0.52, -3.29]]}]}, "structure": {"cell": {"a": 10.41, "b": 5.891, "c": 4.78, "beta": 111.38}, "sites": [["Mg", "4i", 0.2724, 0, 0.8414], ["V", "2a", 0, 0, 0], ["V", "4h", 0, 0.2765, 0.5], ["O", "4i", 0.1053, 0, 0.4023], ["O", "4i", 0.3922, 0, 0.5847], ["O", "8j", 0.116, 0.2263, 0.8941]], "relaxed_in": "r²SCAN+U (U = 1 eV on V)", "starting_structure": "a calculated one from the Alexandria database"}, "ground_state": {"method": "r²SCAN+U", "program": "dft", "energy_above_hull_meV_per_atom": 51, "magnetic_order": "antiferromagnetic"}, "notes_on_the_results": {"notes": ["Where the gap without exact exchange is narrow or closed, as it is here, HSE06's electronic permittivity can be far off.", "The remaining notes are on the crystal's structure and ground state.", "Another structure of this formula, one from the Materials Project in space group P31c, lies 8 meV per atom below the crystal."]}, "run_times": {"this_property": ["HSE06 single point (26 atoms, 32 k-points, spin-polarised): 7.7 min on 16 vCPUs (AMD EPYC).", "HSE06 DFPT permittivity and Born charges with their ground state (26 atoms, 32 k-points, spin-polarised): 67 min on 32 vCPUs (AMD EPYC).", "Together these used 38 vCPU-hours."]}}